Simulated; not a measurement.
{"reaction": "WO2(OtBu)2 → WO2(OH)(OtBu) + Me2C=CH2", "what": "Loss of an alkene from OtBu in bis(tert-butoxo)dioxotungsten, in the gas", "ligands": {"OtBu": "tert-butoxo", "OH": "hydroxo"}, "about": "Each species is calculated as one uncharged molecule in vacuum, in its lowest form found, whatever its form in a real solid, liquid or vapour. Molecules are chosen to fill series, and some have never been made.", "series": ["Loss of an alkene from OtBu in MO2(OtBu)2, in the gas"], "method": {"program": "The DFT code, in Gaussian basis sets, with all electrons and scalar relativity (X2C).", "structures": "Shapes, conformers and spins were searched with the learned potential OrbMol-v2. The lowest few of each spin were then relaxed in PBE0-D3(BJ), which also gave the harmonic vibrations. That used x2c-TZVPPall on C and H, and the energies' basis on other atoms.", "energies": "Single points on those structures, each with a search for lower electronic states, in x2c-TZVPPall (quadruple zeta from K on) with added diffuse functions, and with no counterpoise correction. Open shells are unrestricted, and so is a singlet where that lowers it. Each species has the spin that is lowest in ωB97M-V, which is the main method. ωB97M(2) is a double hybrid.", "CCSD(T)": "On restricted Hartree–Fock orbitals, in x2c-TZVPPall, plus MP2's change on going to x2c-QZVPPall with added diffuse functions. Hf to Hg instead have cc-pwCVTZ-PP and cc-pwCVQZ-PP, with core potentials. The valence is correlated, with any shells just under it, and the rest is frozen. It isn't extrapolated to a complete basis.", "thermal_terms": "An ideal gas at 1 bar, of rigid rotors with PBE0-D3(BJ)'s unscaled harmonic vibrations. The entropy of modes under about 100 cm⁻¹ is damped by Grimme's formula. Only one conformer counts, so entropies and free energies of floppy molecules are rough. All the methods share these terms, and the spin–orbit shift.", "charges_and_bond_orders": "Intrinsic charges and spin populations come from the DFT code's own form of intrinsic atomic orbitals, and bond orders are Wiberg–Mayer indices in similar orbitals.", "spin_orbit_coupling": "Its shift is that of self-consistent two-component PBE0, in a triple-zeta basis with spin–orbit core potentials on heavy atoms. A light degenerate radical has its first-order lowering instead, and a free F, Cl or Br atom has its hydride's shift plus that lowering (an atom's from the DFT code's built-in PBE atom)."}, "check_against_measurements": "This kind of step is unchecked, as the check had no such case. On 16 measured enthalpies of reductive elimination (of H2, CH4, SiH4 or a halogen, mostly from groups 13 and 14), ωB97M-V is off by a mean of 11 kJ/mol (3.7%), and passes the marks that were set beforehand.", "check_of_the_search": "Of 139 random reactions that were searched again, with 2.5 times the effort and other random starts, 0 of 263 species and 2 of 32 saddles came out over 4 kJ/mol lower. The largest fall in a barrier was 41 kJ/mol (13%). The reaction enthalpies moved by a mean of 0.1 kJ/mol (0.04%). That leaves out 1 whose repeat hadn't ended.", "products_less_reactants": {"enthalpy_at_298_K_kJ_per_mol": {"ωB97M-V": 78.9, "PBE0-D3(BJ)": 83.5, "r²SCAN-D4": 81.6, "ωB97M(2)": 85.7, "CCSD(T)": 80.8}, "agreement": "The 5 values agree on its sign. They span 7 kJ/mol, or 9% of ωB97M-V's.", "its_parts_kJ_per_mol": {"ωB97M-V electronic energy": 89.1, "spin–orbit shift": 0.2, "PBE0-D3(BJ) zero-point energy": -12.5, "heating to 298 K": 2.1}, "PBE0-D3(BJ)_entropy_at_298_K_J_per_mol_K": 197, "ωB97M-V_Gibbs_energy_at_1_bar_kJ_per_mol": {"298 K": 20, "500 K": -22, "700 K": -65}, "D3(BJ)_dispersion's_part_of_PBE0's_value_kJ_per_mol": 18.3}, "barrier": {"path": "One step, in the reactant's spin, in which a hydrogen moves from the alkyl group's second carbon to the ligand's donor atom, whose bond to that group breaks. No other mechanism was searched, and one may be faster.", "search": "It's the lowest found in 40 tries with the learned potential OrbMol-v2, refined in ωB97M-V. It was followed downhill to both sides in ωB97M-V too.", "check_against_measurements": "This kind of step is unchecked, as the check had no such case. A check on 9 measured activation energies (of β-hydride elimination from alkyls of B, Al and Ga, and of the decay of SiH4, Si2H6 and GeH4) missed its marks, as only 5 gave a saddle in PBE0. With ωB97M-V added for such saddles, 9 of the same cases give one, and ωB97M-V is off by a mean of 10 kJ/mol (6.3%), and most on Si2H6, whose saddle lies under its products. Its changes between like molecules are 83% off, and too few are clear for a verdict.", "notes": ["PBE0-D3(BJ) gave no saddle here that could be followed down to both sides, so for this barrier the structures and vibrations of the saddle and the reactants are ωB97M-V's."], "from_the_separate_reactants_to_the_saddle_without_tunnelling": {"enthalpy_at_298_K_kJ_per_mol": {"ωB97M-V": 174.8, "PBE0-D3(BJ)": 172.0, "r²SCAN-D4": 159.5, "ωB97M(2)": 182.3, "CCSD(T)": 189.1}, "agreement": "The 5 values agree on its sign. They span 30 kJ/mol, or 17% of ωB97M-V's.", "its_parts_kJ_per_mol": {"ωB97M-V electronic energy": 190.9, "spin–orbit shift": -0.2, "ωB97M-V zero-point energy": -17.4, "heating to 298 K": 1.4}, "ωB97M-V_entropy_at_298_K_J_per_mol_K": 17, "ωB97M-V_Gibbs_energy_at_1_bar_kJ_per_mol": {"298 K": 170, "500 K": 167, "700 K": 165}, "D3(BJ)_dispersion's_part_of_PBE0's_value_kJ_per_mol": -0.8}, "saddle_in_ωB97M-V_with_PBE0's_charges_and_orders": {"imaginary_wavenumber_cm⁻¹": 225, "breaking": [{"bond": "C–H", "length_Å": 1.142, "order": 0.69}, {"bond": "O–C", "length_Å": 2.886, "order": 0.03}], "forming": [{"bond": "O–H", "length_Å": 1.783, "order": 0.1}], "moving_hydrogen's_intrinsic_charge_e": 0.31, "centre's_intrinsic_charge_e": 1.88, "atoms_Å": "W 0.000 0.000 0.000; O 1.537 0.374 0.695; O -0.775 1.485 -0.494; C 2.420 -1.495 -2.261; C 1.139 -2.187 -1.817; C 0.517 -2.982 -2.954; C 1.391 -3.073 -0.603; O 0.181 -1.175 -1.462; H 2.820 -0.887 -1.449; H 3.171 -2.231 -2.549; H 2.219 -0.849 -3.115; H 1.198 -3.765 -3.289; H 0.299 -2.325 -3.795; H -0.413 -3.445 -2.625; H 0.454 -3.504 -0.250; H 2.075 -3.883 -0.855; H 1.837 -2.491 0.207; C -0.255 2.378 2.626; C -1.582 1.753 2.720; C -1.793 0.680 3.643; C -2.609 2.174 1.789; O -1.016 -0.676 1.269; H -0.092 2.860 1.665; H -0.232 3.134 3.423; H 0.539 1.661 2.835; H -1.516 -0.134 2.892; H -2.825 0.515 3.935; H -1.073 0.623 4.454; H -3.597 1.779 1.996; H -2.220 1.823 0.804; H -2.603 3.260 1.677"}}, "rates": {"method": "Transition-state theory for this one path, with no tunnelling or recrossing. It's capped where the step or its reverse would outrun the collisions of hard spheres 5 Å across. It's the forward rate alone, in the high-pressure limit, so a small molecule at a reactor's pressure can be far slower, and a surface far faster. The rates aren't checked against measurements, and an error of 10 kJ/mol changes one 8-fold at 300 °C. The methods share their entropies, whose error can be tenfold too, and isn't in the spread.", "200 °C": {"log10_of_the_rate_per_s": {"ωB97M-V": -5.5, "PBE0-D3(BJ)": -5.2, "r²SCAN-D4": -3.8, "ωB97M(2)": -6.3, "CCSD(T)": -7.1}, "spread_across_methods_in_powers_of_ten": 3.3, "in_ωB97M-V": {"set_by": "the saddle", "ΔH_kJ_per_mol": 175, "log10_of_the_prefactor_of_exp(−ΔH/RT)_per_s": 13.8}}, "300 °C": {"log10_of_the_rate_per_s": {"ωB97M-V": -2.1, "PBE0-D3(BJ)": -1.8, "r²SCAN-D4": -0.7, "ωB97M(2)": -2.8, "CCSD(T)": -3.4}, "spread_across_methods_in_powers_of_ten": 2.7, "in_ωB97M-V": {"set_by": "the saddle", "ΔH_kJ_per_mol": 175, "log10_of_the_prefactor_of_exp(−ΔH/RT)_per_s": 13.9}}, "400 °C": {"log10_of_the_rate_per_s": {"ωB97M-V": 0.3, "PBE0-D3(BJ)": 0.5, "r²SCAN-D4": 1.5, "ωB97M(2)": -0.3, "CCSD(T)": -0.8}, "spread_across_methods_in_powers_of_ten": 2.3, "in_ωB97M-V": {"set_by": "the saddle", "ΔH_kJ_per_mol": 175, "log10_of_the_prefactor_of_exp(−ΔH/RT)_per_s": 13.9}}}, "species": [{"species": "WO2(OtBu)2", "name": "bis(tert-butoxo)dioxotungsten", "formula": "C8H18O4W", "spin": "singlet", "starts_relaxed": {"by the learned potential": 32, "by DFT, until clearly higher": 2}, "in_PBE0-D3(BJ)": {"bonds_to_the_centre": [{"ligand": "O", "count": 2, "distances_Å": {"W–O": 1.707}, "bond_order": 1.73, "relaxed_force_constant_N_per_m": 864, "ligand's_intrinsic_charge_e": -0.65}, {"ligand": "OtBu", "count": 2, "distances_Å": {"W–O": 1.856}, "bond_order": 0.92, "relaxed_force_constant_N_per_m": 449, "ligand's_intrinsic_charge_e": -0.31}], "angles_degrees": {"O–W–O": [108, 110]}, "centre's_charge_e": {"intrinsic": 1.92, "Bader": 2.94}, "dipole_moment_D": 4.67, "highest_filled_level_eV": -8.36, "orbital_gap_eV": 7.49, "zero_point_energy_kJ_per_mol": 678.3, "entropy_at_298_K_J_per_mol_K": 552, "strongest_harmonic_infrared_bands_[cm⁻¹,km/mol]": [[975, 372], [988, 264], [999, 490], [1197, 220], [3140, 102]], "atoms_Å": "W 0.000 0.000 0.000; O 1.636 -0.282 0.397; O -0.179 1.576 -0.632; C 1.150 -2.437 -2.417; C -0.173 -2.539 -1.681; C -1.277 -3.050 -2.586; C -0.045 -3.392 -0.430; O -0.567 -1.208 -1.290; H 1.919 -2.019 -1.765; H 1.476 -3.425 -2.746; H 1.047 -1.796 -3.294; H -1.044 -4.058 -2.933; H -1.387 -2.399 -3.454; H -2.227 -3.079 -2.051; H -0.986 -3.402 0.123; H 0.209 -4.419 -0.693; H 0.745 -3.007 0.221; C -1.838 1.826 2.531; C -2.204 0.430 2.063; C -2.660 -0.444 3.215; C -3.245 0.473 0.956; O -1.010 -0.192 1.545; H -1.463 2.423 1.698; H -2.713 2.326 2.947; H -1.068 1.776 3.302; H -2.881 -1.453 2.865; H -3.562 -0.029 3.669; H -1.883 -0.503 3.977; H -3.449 -0.533 0.585; H -2.900 1.095 0.126; H -4.178 0.898 1.327"}}, {"species": "WO2(OH)(OtBu)", "name": "(tert-butoxo)(hydroxo)dioxotungsten", "formula": "C4H10O4W", "spin": "singlet", "starts_relaxed": {"by the learned potential": 32, "by DFT, until clearly higher": 3}, "in_PBE0-D3(BJ)": {"bonds_to_the_centre": [{"ligand": "O", "count": 2, "distances_Å": {"W–O": 1.703}, "bond_order": 1.74, "relaxed_force_constant_N_per_m": 882, "ligand's_intrinsic_charge_e": -0.64}, {"ligand": "OH", "count": 1, "distances_Å": {"W–O": 1.882}, "bond_order": 0.88, "relaxed_force_constant_N_per_m": 429, "ligand's_intrinsic_charge_e": -0.37}, {"ligand": "OtBu", "count": 1, "distances_Å": {"W–O": 1.845}, "bond_order": 0.94, "relaxed_force_constant_N_per_m": 470, "ligand's_intrinsic_charge_e": -0.29}], "angles_degrees": {"O–W–O": [109, 110]}, "centre's_charge_e": {"intrinsic": 1.94, "Bader": 2.95}, "dipole_moment_D": 3.77, "highest_filled_level_eV": -8.61, "orbital_gap_eV": 7.44, "zero_point_energy_kJ_per_mol": 382.6, "entropy_at_298_K_J_per_mol_K": 460, "strongest_harmonic_infrared_bands_[cm⁻¹,km/mol]": [[643, 210], [991, 307], [1006, 370], [1201, 133], [3919, 227]], "atoms_Å": "W 0.000 0.000 0.000; O 0.305 1.663 0.207; O 1.223 -0.663 -0.981; O -1.680 -0.216 -0.820; H -1.819 -0.755 -1.599; C -0.023 -1.824 3.789; C 0.234 -0.533 3.035; C 1.671 -0.073 3.191; C -0.743 0.555 3.440; O 0.020 -0.843 1.641; H 0.123 -1.668 4.859; H -1.047 -2.164 3.625; H 0.661 -2.603 3.454; H 1.888 0.133 4.241; H 1.846 0.841 2.621; H 2.359 -0.844 2.841; H -0.616 0.801 4.495; H -1.771 0.222 3.287; H -0.573 1.461 2.856"}}, {"species": "Me2C=CH2", "name": "isobutene", "formula": "C4H8", "smiles": "C=C(C)C", "spin": "singlet"}], "run_times": ["search over shapes, conformers and spins, with the learned potential OrbMol-v2, 3 runs (12 to 31 atoms): 18 to 310 s each on 4 vCPUs (AMD EPYC, Intel Xeon).", "PBE0-D3(BJ) relaxations and vibrations, in the DFT code (31 atoms): 671 s on 16 vCPUs (AMD EPYC).", "single points in four functionals, with PBE0's charges and bond orders, in the DFT code, 3 runs (31 atoms): 224 to 254 s each on 16 vCPUs (AMD EPYC).", "PBE0-D3(BJ) relaxations and vibrations, in the DFT code (19 atoms): 935 s on 8 vCPUs (AMD EPYC).", "single points in four functionals, with PBE0's charges and bond orders, in the DFT code (19 atoms): 197 s on 8 vCPUs (AMD EPYC).", "PBE0-D3(BJ) relaxations and vibrations, in the DFT code (12 atoms): 16 s on 4 vCPUs (AMD EPYC).", "single points in four functionals, with PBE0's charges and bond orders, in the DFT code (12 atoms): 53 s on 4 vCPUs (AMD EPYC).", "PBE0 single points without and with spin–orbit coupling, in the DFT code, 3 runs (31 atoms): 31 to 40 s each on 16 vCPUs (AMD EPYC).", "CCSD(T) in a triple-zeta basis, and MP2 in a quadruple-zeta one, in the DFT code, 3 runs (31 atoms): 68 to 72 s each on one H200.", "PBE0 single points without and with spin–orbit coupling, in the DFT code (19 atoms): 23 s on 8 vCPUs (AMD EPYC).", "CCSD(T) in a triple-zeta basis, and MP2 in a quadruple-zeta one, in the DFT code (19 atoms): 788 s on 32 vCPUs (AMD EPYC).", "PBE0 single points without and with spin–orbit coupling, in the DFT code (12 atoms): 4 s on 4 vCPUs (AMD EPYC).", "CCSD(T) in a triple-zeta basis, and MP2 in a quadruple-zeta one, in the DFT code (12 atoms): 16 s on 8 vCPUs (AMD EPYC).", "search for the saddle point, with the learned potential OrbMol-v2 (31 atoms): 1,123 s on 4 vCPUs (AMD EPYC).", "PBE0-D3(BJ) saddle search and vibrations, in the DFT code (31 atoms): 137 s on 16 vCPUs (AMD EPYC).", "ωB97M-V saddle search, relaxations and vibrations, in the DFT code (31 atoms): 1,355 s on 32 vCPUs (AMD EPYC)."]}